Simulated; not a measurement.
{"formula": "CoO2", "space_group": "Pnnm", "property": "magnetic ground state among collinear orders", "method": {"name": "r²SCAN+U (U = 2.3 eV on Co)", "program": "dft", "known_error": "On oxides and halides with a U in our tests, it told rightly whether a magnet has a net moment or is an antiferromagnet in 158 of 184, missed measured ordered moments by 0.3 μB on average, and gave an order to 10 of 11 that really have none. Its competing phases and elements may have used any of our builds. Put on one zero, their energies agreed within 0.13 meV per atom in nine of ten, but about one magnetic run in fifty ended in another state."}, "notes": ["The moments are spins alone, and a site's is that within a sphere whose radius is about 0.4 of its atom's shortest bond."], "caution": "Some of these results are doubtful; see the notes after them.", "values": {"magnetic_order": "ferromagnetic", "kind_of_order_is_decided_in_this_method": true, "net_moment_μB_per_formula_unit": 1.0, "magnetisation_T": 0.47, "site_moments_μB": {"Co": 0.22, "O": 0.36}, "spin_polarisation_at_fermi_level_percent": -100, "whole_band_gap_of_the_insulating_spin_eV": 1.98, "list_of_orders_from_another_structure_or_filling": [{"order": "parallel spins (0.5 μB on Co)", "energy_meV_per_magnetic_atom": 0}, {"order": "spins opposed in half of the Co–Co pairs at 2.85 Å, 1/4 at 3.32 Å and none at 4.25 Å (0.5 μB on Co)", "energy_meV_per_magnetic_atom": 39}, {"order": "spins opposed in half of the Co–Co pairs at 2.85 Å, 1/4 at 3.32 Å and 1/4 at 4.25 Å (0.5 μB on Co)", "energy_meV_per_magnetic_atom": 43}, {"order": "spins opposed in none of the Co–Co pairs at 2.85 Å, half at 3.32 Å and half at 4.25 Å (0.6 μB on Co)", "energy_meV_per_magnetic_atom": 60}, {"order": "spins opposed in all of the Co–Co pairs at 2.85 Å, half at 3.32 Å and half at 4.25 Å (0.5 μB on Co)", "energy_meV_per_magnetic_atom": 69}]}, "structure": {"cell": {"a": 3.951, "b": 4.491, "c": 2.824}, "sites": [["Co", "2a", 0, 0, 0], ["O", "4g", 0.241, 0.3546, 0]], "relaxed_in": "r²SCAN+U (U = 2.3 eV on Co)", "starting_structure": "a calculated one from the Open Quantum Materials Database"}, "ground_state": {"method": "r²SCAN+U", "program": "dft", "energy_above_hull_meV_per_atom": 128}, "notes_on_the_results": {"notes": ["By their coarse meshes of k-points, the list's energies can be several meV off.", "The runs in the list of orders had another structure, spin state or filling of the orbitals than the ground state, so their energies don't measure the coupling of its spins.", "The polarisation is averaged over about 0.1 eV, and is negative since it favours the minority spin.", "The crystal's relaxation began in space group P4_2/mnm with 6 atoms in the primitive cell, and didn't keep that symmetry.", "This is the lowest state found from 16 collinear starts. The list's distances and energies, per Co, are from rougher runs with fewer k-points, on the structure to which parallel spins first relaxed. With the two compared states relaxed and with the full k-points, the best other state (spins opposed in all of the pairs at 2.85 Å, half at 3.32 Å and half at 4.25 Å) lies 27 meV per Co higher. The list leaves out further states, from +68 up.", "Parallel spins gain 37 meV per Co by a distortion that changes the crystal's symmetry, to which an opposed order led, and the comparison allows for that.", "It is a half-metal, with its gap in the majority spin.", "The crystal comes out as a metal with its U, which suits insulators: a U favours moments, and an order of charges or orbitals that would open a gap can be missed."]}}